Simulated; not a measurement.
{"formula": "Ba2BiInO6", "space_group": "Fm-3m", "property": "phonon spectrum", "method": {"name": "harmonic phonons by finite displacements in r²SCAN", "program": "Our DFT code for the forces and phonopy 4.13 for the interpolation, with our own scripts for the force constants and sums", "known_error": "In our tests of r²SCAN, 11 of 136 crystals with a measured structure had an imaginary mode, and in 7 crystals whose lowest mode was at 20i to 73i cm⁻¹, VASP's lay within 9 cm⁻¹ of it."}, "notes": ["The force constants are from frozen waves at 3 distinct wavevectors, on a superlattice that is at least 11 Å across.", "The electrons are smeared by 0.15 eV, which weakens any anomaly that comes from the Fermi surface.", "The zone's boundary is listed only where a wave doubles the cell.", "In a metal an imaginary mode can depend on the functional: in our test on a compound without moments, one of about 70i cm⁻¹ in r²SCAN was a real 75 in PBEsol.", "The k-points can move a metal's low modes far: in our tests a denser mesh raised one by half in one metal, and made a large imaginary one real in another.", "The dispersion's lines are in the reciprocal axes of the conventional cell, and run from Γ up to the wave that doubles the primitive cell. A point with * is interpolated, which is least sure for the lowest branches, and can make a real mode imaginary.", "A negative frequency is an imaginary one.", "The vibrations are calculated without spin–orbit coupling, which can shift them with such heavy atoms.", "The remaining notes are on the crystal's structure and ground state.", "The ground state's two gaps alone don't show whether spin–orbit coupling has inverted the bands.", "The gap of an oxide of Zn, Cd, In or tetravalent Sn in r²SCAN is often half the real one."], "caution": "Some of these results are doubtful; see the notes after them.", "structure": {"cell": {"a": 8.463}, "sites": [["Ba", "8c", 0.25, 0.25, 0.25], ["Bi", "4a", 0, 0, 0], ["In", "4b", 0.5, 0.5, 0.5], ["O", "24e", 0.247, 0, 0]], "relaxed_in": "r²SCAN", "starting_structure": "a calculated one from the Materials Cloud three-dimensional crystals database, as copied in the data set Massive Atomic Diversity"}, "values": {"has_imaginary_modes": true, "most_imaginary_frequency_cm-1": -106, "most_imaginary_at": "Γ", "highest_frequency_cm-1": 705, "optical_frequencies_at_gamma_cm-1": [-106, -106, -106, 96, 96, 96, 100, 100, 100, 171, 171, 171, 190, 190, 190, 232, 232, 232, 300, 300, 300, 450, 450, 586, 586, 586, 698], "frequencies_at_zone_boundary_cm-1": {"X": [-76, 77, 78, 78, 83, 83, 97, 97, 123, 126, 175, 175, 181, 181, 188, 200, 200, 206, 238, 238, 264, 264, 351, 351, 450, 592, 592, 599, 648, 696], "L": [71, 76, 76, 81, 81, 88, 94, 103, 103, 107, 107, 121, 155, 185, 191, 191, 200, 200, 250, 250, 269, 269, 339, 341, 534, 534, 552, 552, 681, 699]}, "dispersion_cm-1": {"(ζ, 0, 0)": {"ζ = 0": [-106, -106, -106, 0, 0, 0, 96, 96, 96, 100, 100, 100, 171, 171, 171, 190, 190, 190, 232, 232, 232, 300, 300, 300, 450, 450, 586, 586, 586, 698], "ζ = 1/2*": [-91, 61, 61, 67, 67, 87, 92, 92, 94, 99, 99, 144, 182, 184, 184, 190, 193, 193, 229, 229, 286, 296, 296, 327, 451, 519, 589, 589, 623, 703], "ζ = 1": [-76, 77, 78, 78, 83, 83, 97, 97, 123, 126, 175, 175, 181, 181, 188, 200, 200, 206, 238, 238, 264, 264, 351, 351, 450, 592, 592, 599, 648, 696]}, "(ζ, ζ, 0)": {"ζ = 0": [-106, -106, -106, 0, 0, 0, 96, 96, 96, 100, 100, 100, 171, 171, 171, 190, 190, 190, 232, 232, 232, 300, 300, 300, 450, 450, 586, 586, 586, 698], "ζ = 1/2*": [54, 71, 76, 82, 86, 91, 92, 100, 101, 106, 106, 144, 162, 182, 185, 196, 198, 225, 228, 231, 275, 279, 323, 348, 502, 532, 552, 593, 659, 704], "ζ = 1": [-76, 77, 78, 78, 83, 83, 97, 97, 123, 126, 175, 175, 181, 181, 188, 200, 200, 206, 238, 238, 264, 264, 351, 351, 450, 592, 592, 599, 648, 696]}, "(ζ, ζ, ζ)": {"ζ = 0": [-106, -106, -106, 0, 0, 0, 96, 96, 96, 100, 100, 100, 171, 171, 171, 190, 190, 190, 232, 232, 232, 300, 300, 300, 450, 450, 586, 586, 586, 698], "ζ = 1/4*": [-74, -40, -40, 53, 53, 87, 90, 91, 91, 106, 106, 118, 156, 189, 189, 199, 199, 206, 224, 224, 272, 292, 292, 329, 481, 481, 580, 580, 627, 704], "ζ = 1/2": [71, 76, 76, 81, 81, 88, 94, 103, 103, 107, 107, 121, 155, 185, 191, 191, 200, 200, 250, 250, 269, 269, 339, 341, 534, 534, 552, 552, 681, 699]}}, "density_of_states": {"bin_width_cm-1": 40, "percent_of_modes": [1, 9, 21, 7, 14, 11, 7, 3, 5, 0, 0, 1, 2, 3, 7, 1, 3, 3], "percent_imaginary": 2.4}, "mean_frequency_cm-1": null, "zero_point_energy_meV_per_atom": null, "vibrational_entropy_J_per_K_mol_atoms": null, "isochoric_heat_capacity_J_per_K_mol_atoms": null}, "ground_state": {"method": "r²SCAN", "program": "our DFT code", "energy_above_hull_meV_per_atom": 0, "magnetic_order": "none"}, "notes_on_the_results": {"notes": ["The imaginary modes weren't calculated again with more k-points, although too few can make one where the bands are steep.", "There are imaginary modes at 2 of the 3 wavevectors that were calculated. The lowest calculated mode is 106i cm⁻¹ at Γ. It has 100% of its kinetic energy on O. O moves furthest. So the crystal, as calculated, would distort at 0 K, unless zero-point motion prevents it. Heat can make such a structure stable, which harmonic phonons can't show.", "The sums over the modes don't count as values, since they need every mode to be real. With every imaginary mode, which is 2.4% of all, taken as a real one of the same size, the sums over the zone give a mean frequency of 250 cm⁻¹, a zero-point energy of 46.4 meV per atom, and at 298 K an entropy of 29.2 and a heat capacity of 21.4 J/(K·mol of atoms). The lowest gap in the spectrum runs from 354 to 450 cm⁻¹.", "It's calculated as a metal, without LO–TO splitting, so if the real crystal has a gap, the top of each band of modes may be too low."]}, "run_times": {"this_property": ["Our DFT code, r²SCAN single point (10 atoms, 864 k-points): 16 s on 4 vCPUs (Intel Xeon).", "Our DFT code, r²SCAN single point, 12 runs: from 22 s (10 atoms, 864 k-points) to 96 s (20 atoms, 432 k-points) on 16 vCPUs, summing to 11 min.", "phonopy, phonon spectrum and thermal properties from given force constants (10 atoms): 1 s on 4 vCPUs (AMD EPYC).", "phonopy, phonon density of states from given force constants (10 atoms): 1 s on 4 vCPUs (AMD EPYC).", "phonopy, phonon dispersion from given force constants (10 atoms): 1 s on 4 vCPUs (AMD EPYC).", "Together these used 3.0 vCPU-hours."]}}